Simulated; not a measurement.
{"formula": "SrCaTi2N4", "space_group": "P4mm", "property": "relaxed structure and formation energy", "method": {"name": "r²SCAN", "program": "dft", "known_error": "On compounds other than oxides and halides in our tests, it missed measured formation enthalpies by 0.06 eV per atom and volumes by 1.6% on average. Its competing phases and elements may have used any of our builds. Put on one zero, their energies agreed within 0.13 meV per atom in nine of ten, but about one magnetic run in fifty ended in another state."}, "notes": ["A learned potential took the relaxation's first steps, and DFT finished it. No distortion of lower symmetry was looked for, except any that an order of spins or orbitals brings, so the crystal may be unstable against one.", "The hull is built from a list of measured and predicted phases of these elements, in the same method. Most of those were relaxed by a learned potential and then loosely by DFT, which in a few left the potential's cell as it was.", "In our tests the cohesive energies of 22 transition metals missed by 0.4 eV per atom on average, and a compound carries its elements' errors in proportion.", "A label such as Ti1 counts that element's sites, in the structure's order.", "The formation energy is relative to fcc Sr (ferromagnetic in r²SCAN, unlike the real metal; the moments lower that metal by about 8 meV per Sr atom), fcc Ca, ω-Ti (lower in r²SCAN than its usual form) and N₂ molecules.", "Our list of phases has no other structure of this formula, so none was compared.", "The gap in r²SCAN is typically 20 to 30% too narrow, by our tests."], "values": {"formation_energy_eV_per_atom": -1.615, "energy_above_hull_meV_per_atom": 10, "cohesive_energy_eV_per_atom": 5.66, "band_gap_eV": 1.17, "gap_is_direct": true, "least_direct_gap_eV": 1.17, "density_g_per_cm3": 4.15, "volume_Å3_per_atom": 13.97, "magnetic_order": "none", "dimensions_of_bonding": 3, "is_polar": true, "nearest_neighbours_Å": {"Ti–N": 1.82, "Ca–N": 2.44, "Sr–N": 2.52}, "neighbours": {"Sr": "5 N (1 at 2.52 and 4 at 2.71 Å) [SrN₅ square pyramid; 4 more N at 3.21 Å]", "Ca": "5 N (1 at 2.44 and 4 at 2.71 Å) [CaN₅ square pyramid; 4 more N at 3.28 Å]", "Ti1 and Ti2": "5 N at 1.82 to 2.04 Å and 4 Ti at 3.03 Å [TiN₅ square pyramid]", "N1": "1 Ti at 1.82 Å, 1 Sr at 2.52 Å and 4 Ca at 2.71 Å", "N2": "1 Ti at 1.84 Å, 1 Ca at 2.44 Å and 4 Sr at 2.71 Å", "N3": "4 Ti (2 at 2.03 and 2 at 2.04 Å)"}, "shortest_distances_of_other_pairs_Å": {"Sr–Ti": 3.26, "Ca–Ti": 3.33, "Sr–Ca": 3.6, "Sr–Sr": 3.83, "Ca–Ca": 3.83}, "lowest_mixture_of_other_formulas": [{"formula": "CaTiN2", "space_group": "Pmmn", "share_of_atoms": 0.5, "formation_energy_eV_per_atom": -1.64}, {"formula": "SrTiN2", "space_group": "P4/nmm", "share_of_atoms": 0.5, "formation_energy_eV_per_atom": -1.609, "structure_is_from": "the Materials Project"}], "energy_above_that_mixture_meV_per_atom": 10}, "structure": {"cell": {"a": 3.834, "c": 7.605}, "sites": [["Sr", "1a", 0, 0, 0], ["Ca", "1b", 0.5, 0.5, 0.3117], ["Ti", "1a", 0, 0, 0.5708], ["Ti", "1b", 0.5, 0.5, 0.7496], ["N", "1a", 0, 0, 0.3311], ["N", "1b", 0.5, 0.5, 0.9914], ["N", "2c", 0.5, 0, 0.6618]], "relaxed_in": "r²SCAN", "before_relaxation": {"source": "a calculated one from the Open Quantum Materials Database", "space_group": "P4mm", "cell": {"a": 3.844, "c": 7.592}, "sites": [["Sr", "1a", 0, 0, 0], ["Ca", "1b", 0.5, 0.5, 0.3131], ["Ti", "1a", 0, 0, 0.5709], ["Ti", "1b", 0.5, 0.5, 0.7496], ["N", "1a", 0, 0, 0.3277], ["N", "1b", 0.5, 0.5, 0.9949], ["N", "2c", 0.5, 0, 0.6614]]}}, "notes_on_the_results": {"notes": ["Through its 5 N, Sr shares edges with 4 Sr and 4 Ca, and corners with 4 Sr (Sr–N–Sr 177°) and 5 Ti. Through its 5 N, Ca shares edges with 4 Sr and 4 Ca, and corners with 4 Ca (Ca–N–Ca 174°) and 5 Ti. Through its 5 N, Ti1 shares edges with 4 Ti, and corners with 1 Sr, 4 Ca and 4 Ti (Ti–N–Ti 140°). Through its 5 N, Ti2 shares edges with 4 Ti, and corners with 4 Sr, 1 Ca and 4 Ti (Ti–N–Ti 142°).", "No lower state came from starting with parallel or opposed spins.", "The band gap is direct, at Γ."]}, "run_times": {"relaxation_and_ground_state": ["The learned potential PET-MAD, first guess at the structure, which DFT may not use (8 atoms): 12 s on 4 vCPUs (AMD EPYC).", "r²SCAN single point, 4 runs (8 atoms): from 7 s (75 k-points, light settings) to 13 s (384 k-points) on 4 vCPUs (AMD EPYC), summing to 43 s.", "r²SCAN relaxation (8 atoms, 72 k-points, 6 steps): 13 s on 4 vCPUs (AMD EPYC).", "r²SCAN single point with band energies, 2 runs (8 atoms, 72 k-points): 10 s (bands at 22 k-points) and 17 s (bands at 78 k-points) on 4 vCPUs (AMD EPYC).", "Together these used 6.3 vCPU-minutes."]}}